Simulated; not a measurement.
{"formula": "V2ZnAl", "space_group": "P4/mmm", "property": "magnetic ordering temperature, exchange couplings and magnons", "method": {"name": "r²SCAN linear response, with a classical Monte Carlo", "program": "The DFT code and UppASD 6.0.2"}, "notes": ["The spins are turned slightly, with all the electrons free to relax, and the energy is mapped on E = −Σ J e·e over pairs of unit vectors, so a positive J favours parallel spins.", "The Curie–Weiss temperature is much rougher than an ordering temperature, and can have the wrong sign where couplings compete.", "A coupling's neighbours are the number of such pairs that an atom of its first site has, on average.", "The remaining notes are on the crystal's structure and ground state.", "r²SCAN can give a metal moments that are too large, or that the real one lacks, and can choose the wrong order.", "r²SCAN's large moments on V made several metals' volumes over 5% too large in our tests."], "caution": "Some of these results are doubtful; see the notes after them.", "structure": {"cell": {"a": 2.666, "c": 8.027}, "sites": [["V", "2g", 0, 0, 0.2525], ["Zn", "1c", 0.5, 0.5, 0], ["Al", "1d", 0.5, 0.5, 0.5]], "relaxed_in": "r²SCAN", "starting_structure": "a calculated one from the Alexandria database"}, "values": {"neel_temperature_K": 1540, "mean_field_temperature_K": 1990, "curie_weiss_temperature_K": -1960, "model_keeps_the_order": true, "magnon_bandwidth_meV": 680, "fastest_magnon_speed_km_per_s": 210, "mean_spins_with_what_they_induce_μB": {"V": 1.73}, "chief_couplings": [{"pair": "V–V", "distance_Å": 2.67, "neighbours": 4, "spins": "opposed", "J_meV": -97.9}, {"pair": "V–V", "distance_Å": 3.77, "neighbours": 4, "spins": "parallel", "J_meV": -21.4}, {"pair": "V–V", "distance_Å": 3.97, "neighbours": 1, "spins": "opposed", "J_meV": 2.7}, {"pair": "V–V", "distance_Å": 4.05, "neighbours": 1, "spins": "opposed", "J_meV": 5.5}, {"pair": "V–V", "distance_Å": 4.79, "neighbours": 4, "spins": "parallel", "J_meV": 15.1}, {"pair": "V–V", "distance_Å": 4.85, "neighbours": 4, "spins": "parallel", "J_meV": 8.4}, {"pair": "V–V", "distance_Å": 5.33, "neighbours": 4, "spins": "parallel", "J_meV": 9.9}, {"pair": "V–V", "distance_Å": 5.48, "neighbours": 4, "spins": "opposed", "J_meV": -7.4}, {"pair": "V–V", "distance_Å": 5.54, "neighbours": 4, "spins": "opposed", "J_meV": -10.2}]}, "ground_state": {"method": "r²SCAN", "program": "dft", "energy_above_hull_meV_per_atom": 0, "magnetic_order": "antiferromagnetic"}, "notes_on_the_results": {"notes": ["The state that began with all its spins parallel has lost its moments, and lies 146 meV per spin above this order in r²SCAN, which is far less than parallel spins do in the model. So its spins don't follow the model, and none of these values can be relied on.", "In this calculation it is a metal.", "All of one atom's couplings add up to: V +514 meV. In such a sum each counts as positive where it favours this order. The model fades them out between 12 and 24 Å, and each sum is of the faded ones, though the chief couplings are given whole. In the model, parallel spins lie 510 meV per spin above this order, with the structure held.", "In the model this order is stable against every small turn, so no spiral, canting or other order lies lower.", "The magnons are from linear spin-wave theory without anisotropy. The higher magnons would be broadened by the electrons' spin flips.", "The response is on a k-mesh of 1,014 points, with a smearing of 0.1 eV.", "A metal's distant couplings converge slowly. In our test on 142 metals of up to 16 atoms, by the force theorem, a k-mesh 1.5 times as fine, with the couplings faded out by 36 Å, changed the mean-field temperature by a median 1%. It changed those stiffnesses and magnon speeds that we would give as values by a median 3%, and one in ten by over 14%, and it reversed the order's stability against small turns in 9 of the metals."]}, "run_times": {"this_property": ["r²SCAN single point (8 atoms, 128 k-points, spin-polarised, light settings): 7 s on 4 vCPUs (Intel Xeon).", "r²SCAN single point with exchange couplings (8 atoms, 1,014 k-points, spin-polarised): 19 min on 4 vCPUs (Intel Xeon).", "UppASD, classical Heisenberg Monte Carlo temperature scan with the model's ground state and spin waves (4 spins and 3,916 couplings per cell, supercells of some thousands of spins): 8.8 min on 4 vCPUs (AMD EPYC).", "Together these used 1.9 vCPU-hours."]}}